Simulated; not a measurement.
{"material": "amorphous Sb₁₉Se₄₇S₃₄", "family": "selector and phase-change alloys", "design": {"base": "Se", "second": "S", "second_percent": 34, "third": "Sb", "third_percent": 19, "fourth": null, "fourth_percent": 0}, "nominal_atomic_percent": {"S": 34.0, "Sb": 19.0, "Se": 47.0}, "method": "One cell of this glass. A learned potential (a NEP) made a melt of about 100 atoms at 1400 K. The DFT code then cooled it on r²SCAN+rVV10's own forces, from 1200 to 300 K at 14 K/ps under 0.3 GPa, at Γ, with large-core PAW datasets, a cutoff of 300 eV, a smearing of 0.15 eV, steps of 7 fs and a loose convergence of the electrons. It then relaxed the atoms and the volume at 0 K, with its usual datasets. One cell's values scatter about the glass's. The load was chosen to bring six trial glasses near their measured densities when a learned potential cooled them. So fast a quench leaves more disorder than a real glass has, and the composition may really crystallise or unmix. The DFT code calculated the cells in r²SCAN+rVV10 at Γ, without spin. A cell counts as relaxed if no force is over 0.15 eV/Å. A learned potential proposes how the ions follow a strain or a field, and directions in which it slides are pinned. That can leave one cell's modulus a fifth too high. The moduli are Voigt's averages, an upper bound. Neighbours are counted within 0.4 Å of the sum of their covalent radii but not across four-membered rings, and their means are over the atoms. The mean bond length averages each kind of bond's median. The formation energy is from the elements' crystals, in the same build and at the same cutoff but on their own k-meshes, with no correction. The electrons' responses are plain r²SCAN's. ε∞ and the Born charges are by perturbation theory, on a shifted 2×2×2 mesh. The spectrum is the DFT code's, of independent electrons on a 2×2×2 mesh, with the empty bands raised by HSE06's shift. Tauc's line is fitted where α is 100,000 to 400,000 per cm. The index is at 1550 nm, from that spectrum alone. The index leaves out the defects' absorption, below the Tauc gap or under 0.25 eV in r²SCAN. From that cut up to the foot of the range of Tauc's fit, or to 0.2 eV above the cut if that is higher, ε₂ is capped by a curve of Tauc's form, (1 − cut/E)², which is scaled to meet the spectrum there, so that ε₂ falls to zero with no step. That shape is a choice. The cut, and the share of ε₂ that the cap keeps, are the whole glass's. A nearly gapless cell's index can be a fifth from the others'. In plain r²SCAN this cell's gap is 1.17 eV at Γ, but 1.01 eV on the spectrum's mesh, so a gap at Γ overstates its band gap.", "check_against_measurements": "None of these values has been checked against measurements.", "atoms_in_the_cell": {"S": 35, "Sb": 20, "Se": 48}, "density_g_per_cm3": 3.976, "youngs_modulus_gpa": null, "mean_coordination": 2.214, "mean_bond_length_angstrom": 2.406, "formation_energy_ev_per_atom": -0.043, "static_dielectric_constant": 10.264, "refractive_index": 2.599, "tauc_gap_ev": 1.702, "bulk_modulus_gpa": null, "shear_modulus_gpa": null, "electronic_dielectric_constant": 7.011, "hse06_gap_between_levels_at_gamma_ev": 1.678, "failures": [], "structure_relaxed_by_dft": {"cubic_cell_side_angstrom": 14.531, "positions_angstrom": {"S": [[10.748, 0.589, 2.568], [6.009, 9.057, 11.744], [2.883, 10.96, 10.243], [2.445, 12.896, 4.844], [2.801, 7.392, 8.685], [2.102, 7.781, 5.1], [9.444, 6.262, 12.567], [7.93, 10.981, 14.139], [1.546, 5.836, 13.31], [13.473, 5.672, 0.886], [6.928, 7.288, 0.228], [3.109, 9.436, 5.585], [9.189, 8.551, 9.126], [0.316, 13.676, 8.429], [1.75, 2.059, 7.097], [12.977, 8.834, 5.954], [9.143, 2.768, 5.97], [9.898, 8.642, 1.433], [11.581, 1.39, 8.209], [5.459, 0.275, 4.829], [7.074, 2.368, 2.672], [10.502, 3.234, 0.279], [1.04, 6.378, 8.466], [0.317, 6.956, 14.495], [8.591, 11.311, 10.628], [12.368, 12.397, 6.272], [1.16, 2.138, 13.479], [7.022, 4.132, 11.605], [12.081, 3.08, 13.509], [1.033, 10.186, 13.142], [9.782, 7.171, 2.833], [13.671, 9.696, 12.538], [6.674, 2.14, 11.067], [7.38, 6.086, 6.997], [14.522, 4.121, 1.658]], "Sb": [[6.632, 1.072, 7.178], [10.547, 0.715, 6.067], [12.483, 13.903, 9.229], [7.519, 9.388, 1.389], [4.352, 0.025, 1.218], [0.032, 11.648, 7.177], [6.157, 12.674, 4.0], [9.502, 4.004, 11.608], [11.14, 7.049, 9.318], [9.331, 0.977, 0.559], [4.938, 3.808, 0.075], [4.88, 7.846, 13.552], [7.317, 6.966, 9.328], [11.123, 10.308, 6.789], [8.443, 9.465, 12.3], [5.298, 3.245, 4.13], [5.19, 6.42, 6.069], [0.891, 0.114, 12.086], [14.373, 4.487, 4.817], [13.744, 1.978, 0.441]], "Se": [[5.734, 9.063, 8.679], [10.349, 12.979, 2.984], [12.932, 4.649, 6.985], [3.67, 11.971, 3.252], [9.707, 0.008, 11.691], [11.905, 11.717, 1.705], [4.096, 6.186, 10.03], [4.726, 4.249, 8.835], [0.343, 4.852, 11.729], [1.388, 2.731, 9.145], [11.423, 6.973, 11.93], [7.273, 4.054, 1.281], [6.61, 13.259, 1.532], [8.11, 1.621, 9.486], [3.878, 7.702, 2.136], [7.83, 13.135, 11.583], [1.32, 12.869, 0.941], [0.267, 0.841, 3.257], [8.838, 8.169, 4.666], [4.809, 11.954, 10.951], [14.09, 13.36, 13.931], [3.579, 2.642, 10.057], [14.36, 6.653, 10.292], [13.169, 0.982, 11.132], [8.503, 13.806, 6.817], [9.798, 4.857, 9.13], [1.621, 7.793, 2.887], [12.901, 8.751, 3.754], [13.587, 9.949, 9.006], [11.225, 5.725, 5.767], [4.708, 13.978, 7.877], [5.225, 1.404, 13.742], [2.372, 0.505, 4.327], [2.377, 9.324, 11.578], [13.687, 10.842, 2.939], [6.508, 10.026, 6.745], [2.171, 3.872, 5.867], [4.085, 9.667, 0.78], [9.685, 10.353, 4.597], [3.534, 3.348, 2.209], [3.224, 12.833, 14.064], [6.129, 5.692, 3.775], [5.333, 8.954, 4.958], [10.194, 4.024, 4.505], [4.323, 14.103, 10.208], [10.825, 13.96, 13.714], [12.955, 11.114, 10.993], [13.504, 2.037, 4.812]]}}, "notes_on_the_results": {"why_null": "Values of youngs_modulus_gpa, bulk_modulus_gpa and shear_modulus_gpa that aren't known to be sound are left out."}, "run_times": ["melt and quench on a learned NEP in LAMMPS, and an anneal on PET-MAD-S 1.6, of which only 4 hot melts are used here, 6 runs (97 to 103 atoms): 668 to 803 s each on 4 vCPUs (AMD EPYC, Intel Xeon).", "r²SCAN+rVV10 dynamics in the DFT code, for one of a quench's four stages, 16 runs (97 to 103 atoms): 248 to 558 s each on one H100.", "r²SCAN+rVV10 relaxation, 4 runs (97 to 103 atoms): 118 to 965 s each on 8 vCPUs (AMD EPYC, Intel Xeon).", "r²SCAN optical spectrum and HSE06 levels in the DFT code, 4 runs (97 to 103 atoms): 160 to 375 s each on 16 vCPUs (AMD EPYC, Intel Xeon).", "r²SCAN+rVV10 elastic constants in the DFT code, with the ions' moves proposed by the learned potential PET-MAD-S 1.6, 4 runs (97 to 103 atoms): 169 to 353 s each on 16 vCPUs (AMD EPYC, Intel Xeon).", "r²SCAN response to a field in the DFT code, 4 runs (97 to 103 atoms): 18 to 24 s each on one H100.", "r²SCAN+rVV10 force constants in the DFT code, along moves proposed by the learned potential PET-MAD-S 1.6, 4 runs (97 to 103 atoms): 174 to 906 s each on 16 vCPUs (Intel Xeon)."]}